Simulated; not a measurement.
{"material": "Pnma YScO₃(100) on Im-3m W(110)", "what": "A dielectric film's permittivity, and the inverse capacitance of its ideal interface, calculated in r²SCAN+rVV10", "check_against_measurements": "The interface capacitance from this method failed its check against measurements, so it is only an ideal, abrupt interface's and shouldn't be taken for a real device's. On six measured capacitors it did worse than guessing, being about 60 m²/F too low for two of amorphous Al₂O₃, for which sapphire stood in, and from 7 too low to 9 too high for the others. The permittivities were far better than guessing, but also missed the bars that were set beforehand: the static one through a few crystals with soft modes, and the electronic one narrowly.", "cell": {"method": "Both lattices are from r²SCAN+rVV10 in VASP, and the electrode is strained to fit the film. This is the pair's smallest fit, whose faces needn't be those that would grow. The learned potential PET-MAD, with D3's dispersion, relaxed 32 placings and chose the endings and how the two lie. r²SCAN+rVV10 in our DFT code then relaxed the stack to 0.01 eV/Å, within any symmetry that it nearly had, and with the electrode's last 3 Å held where that potential left it. The DFT runs have no spin. It wasn't searched for unstable modes, and nothing tests whether the two would react.", "film": {"bulk_lattice_lengths_A": [5.715, 7.888, 5.417], "atoms": 90, "thickness_between_outer_atoms_A": 24.8, "plane_at_the_interface_before_relaxing": "2 O"}, "electrode": {"bulk_lattice_lengths_A": [3.159, 3.159, 3.159], "atoms": 30, "thickness_between_outer_atoms_A": 8.9, "plane_at_the_interface_before_relaxing": "6 W", "strain_in_the_plane": "+1.9% and −1.0%"}, "shortest_distance_across": "2.20 Å, from the electrode's W to the film's O"}, "definitions": "The permittivity is along the film's normal. For a film of thickness t, 1/C per area is t/(ε ε₀) plus this one interface's inverse capacitance, and a capacitor's other interface adds its own. t counts from where the film would begin if all its atoms had the density of its middle, and each Å by which that plane is moved into the film adds 11.29/ε m²/F. A negative value only means that the film acts thinner than t. The added oxide thickness is the same quantity in Å of SiO₂. The electrode's imperfect screening is included. A small part of that, the Fermi level's rise within its bands, was worked out from its levels outside the program. Here t counts from 1.21 Å above the electrode's highest atom. Our DFT code's own output counts t from the input's dielectric_boundary, midway between the two sides, and lacks that small part, so it prints another value.", "with_relaxed_ions": {"method": "r²SCAN+rVV10, on 5×4 k-points with 0.15 eV of Gaussian smearing. A charged sheet over the film draws in 3×10¹² holes per cm², and the values come from a straight line through the potential's change in the film. The ions relax in its field, at 0 K, with the film free along its normal and in shear but clamped in its plane. Constant forces cancel those that the first relaxation left. Electrons were tried first, with frozen ions, and gave no value.", "program": "Our DFT code (PAW, 500 eV)", "known_error": "The permittivity was a median of 4% from measurements at room temperature, on 39 crystals, but four of the five measured above 30 came out 18 to 110% too high. The inverse capacitance failed its check, and in trials on about 40 stacks a thicker film, a tighter relaxation or an electrode's finer k-mesh moved it by up to 0.8 m²/F, but for one that then fell into another structure.", "warnings": ["Some of these results are doubtful; see the notes after them."], "errors_from_the_lines_bend_and_any_leak_alone": {"permittivity": 0.06, "inverse_capacitance_m2_per_F": 0.02}, "static_permittivity": 20.2, "inverse_interface_capacitance_m2_per_F": -0.6, "added_oxide_thickness_A": -0.2, "notes_on_the_results": {"warnings": ["The gate stack's results may be far off because 0.3% of the carriers leaked into the film. Try fewer carriers or a smaller smearing width. If the film atoms closest to the channel are conducting, move dielectric_boundary past them."]}}, "with_frozen_ions": {"method": "r²SCAN+rVV10, on 5×4 k-points with 0.15 eV of Gaussian smearing. A charged sheet over the film draws in 3×10¹² holes per cm², and the values come from a straight line through the potential's change in the film. The ions are frozen. Electrons were tried first, with frozen ions, and gave no value.", "program": "Our DFT code (PAW, 500 eV)", "known_error": "The permittivity was 5% too high on average, against 36 measured crystals. This inverse capacitance wasn't compared with measurements. A k-mesh twice as fine moved it by up to 0.3 m²/F on ten electrodes. VASP repeated it within 0.5 on five of the six stacks that had a value in both codes.", "warnings": ["Some of these results are doubtful; see the notes after them."], "errors_from_the_lines_bend_and_any_leak_alone": {"permittivity": 0.006, "inverse_capacitance_m2_per_F": 0.04}, "electronic_permittivity": 4.43, "inverse_interface_capacitance_m2_per_F": -1.8, "added_oxide_thickness_A": -0.6, "notes_on_the_results": {"warnings": ["The gate stack's results may be far off because 0.4% of the carriers leaked into the film. Try fewer carriers or a smaller smearing width. If the film atoms closest to the channel are conducting, move dielectric_boundary past them."]}}, "bulk_crystal": {"method": "The dielectric response of the film's bulk crystal in r²SCAN+rVV10, along the film's normal, at 0 K and in a fixed cell", "program": "our DFT code", "known_error": "Against measurements, the electronic value was 5% too high on average (41 crystals). The static one was a median of 5% off (43), but up to 60% too high where a mode is soft, and over three times too high in rutile.", "warnings": ["Some of these results are doubtful; see the notes after them."], "pressure_at_this_lattice_GPa": -0.9, "static_permittivity": 20.6, "electronic_permittivity": 4.44, "notes_on_the_results": {"warnings": ["The static dielectric tensor may be off by 0.1% because a polar mode is soft. Rerun with .accuracy('high') and without any SCF tolerance, then compare the two tensors."]}}, "structure": {"about": "As relaxed above. The first 90 atoms are the film's.", "cell_in_the_plane_A": [[5.417, 0.0], [0.0, 7.888]], "symbols": "O O Y O Sc Sc O Y O O O O Y O Sc Sc O Y O O O O Y O Sc Sc O Y O O O O Y O Sc Sc O Y O O O O Y O Sc Sc O Y O O O O Y O Sc Sc O Y O O O O Y O Sc Sc O Y O O O O Y O Sc Sc O Y O O O O Y O Sc Sc O Y O O W W W W W W W W W W W W W W W W W W W W W W W W W W W W W W", "positions_A": "3.43 3.83 41.16; 3.43 0.16 41.16; 2.79 5.94 40.49; 0.58 2.00 40.72; 5.25 0.14 40.30; 5.25 3.85 40.30; 4.92 5.94 40.16; 2.65 2.00 40.14; 1.56 4.50 39.21; 1.56 7.37 39.21; 4.39 3.46 38.56; 4.39 0.53 38.56; 0.13 5.94 37.90; 1.97 2.00 37.88; 2.66 0.05 37.53; 2.66 3.94 37.53; 3.37 5.94 37.30; 5.29 2.00 37.11; 1.03 4.51 36.38; 1.03 7.37 36.38; 3.72 3.44 35.77; 3.72 0.55 35.76; 2.58 5.94 35.05; 0.68 2.00 34.97; -0.02 0.02 34.65; -0.02 3.98 34.65; 4.69 5.94 34.35; 2.80 2.00 34.29; 1.66 4.51 33.56; 1.66 7.37 33.56; 4.36 3.44 32.91; 4.36 0.56 32.91; 0.09 5.94 32.17; 1.99 2.00 32.13; 2.69 0.02 31.81; 2.69 3.97 31.81; 3.39 5.94 31.49; 5.29 2.00 31.45; 1.01 4.50 30.71; 1.01 7.38 30.71; 3.72 3.44 30.07; 3.72 0.55 30.06; 2.58 5.94 29.32; 0.68 2.00 29.28; -0.02 0.02 28.96; -0.02 3.97 28.96; 4.70 5.94 28.64; 2.79 2.00 28.60; 1.66 4.50 27.86; 1.66 7.38 27.86; 4.36 3.43 27.22; 4.37 0.55 27.21; 0.09 5.95 26.47; 1.99 2.00 26.43; 2.69 0.03 26.11; 2.69 3.97 26.12; 3.39 5.94 25.79; 5.29 1.99 25.75; 1.01 4.50 25.02; 1.01 7.39 25.00; 3.72 3.43 24.38; 3.72 0.56 24.36; 2.58 5.95 23.63; 0.68 2.00 23.57; -0.03 0.02 23.25; -0.02 3.98 23.28; 4.69 5.95 22.94; 2.80 2.01 22.90; 1.65 4.50 22.17; 1.64 7.37 22.14; 4.35 3.46 21.56; 4.36 0.56 21.52; 0.11 5.92 20.76; 2.02 1.99 20.70; 2.69 7.89 20.42; 2.69 3.99 20.42; 3.41 5.93 20.09; 5.29 2.05 20.09; 1.02 4.47 19.31; 1.06 7.31 19.25; 3.75 3.48 18.71; 3.70 0.45 18.64; 2.62 5.95 17.93; 0.55 1.96 18.01; 5.36 7.87 17.56; 5.37 3.95 17.47; 4.79 5.91 17.20; 2.62 2.04 17.44; 1.80 4.32 16.58; 1.82 7.69 16.38; 4.00 3.17 6.00; 3.10 4.49 8.14; 4.01 3.18 10.38; 3.10 4.50 12.61; 4.08 3.11 14.73; 4.91 5.80 6.00; 4.00 7.12 8.14; 4.91 5.81 10.38; 3.98 7.11 12.64; 4.78 5.77 14.94; 0.39 0.54 6.00; 4.91 1.86 8.14; 0.39 0.54 10.38; 4.91 1.87 12.58; 0.42 0.53 14.78; 1.29 3.17 6.00; 0.39 4.49 8.14; 1.30 3.18 10.38; 0.40 4.50 12.61; 1.28 3.20 14.76; 2.20 5.80 6.00; 1.29 7.12 8.14; 2.20 5.80 10.39; 1.27 7.11 12.63; 2.16 5.76 14.84; 3.10 0.54 6.00; 2.20 1.86 8.14; 3.10 0.54 10.38; 2.20 1.84 12.59; 3.18 0.54 14.80"}, "run_times": ["structure search with the learned potential PET-MAD and D3 (120 atoms): 179 s on 16 vCPUs (AMD EPYC).", "r²SCAN+rVV10 relaxation of the stack in our DFT code (120 atoms): 796 s on 16 vCPUs (AMD EPYC).", "r²SCAN+rVV10 gating of the stack with frozen ions in our DFT code, 2 runs (120 atoms): 455 to 528 s each on 32 vCPUs (AMD EPYC).", "r²SCAN+rVV10 gating of the stack with relaxed ions in our DFT code (120 atoms): 2,217 s on 60 vCPUs (Intel Xeon).", "r²SCAN+rVV10 dielectric response of the bulk crystal in our DFT code (20 atoms): 73 s on 16 vCPUs (AMD EPYC)."]}